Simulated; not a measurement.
{"formula": "Pd4CuSb", "space_group": "C2/m", "property": "plasma frequency and Fermi velocity", "method": {"name": "r²SCAN", "program": "The DFT code and BoltzTraP2 26.3.1", "known_error": "In our tests on 28 metals, its plasma frequencies missed the measured ones by 13% in the median and were mostly too high, most of all in the magnets Fe and FeSn, at 1.7 and 2.6 times the measured."}, "notes": ["BoltzTraP2 interpolated the bands from 1513 irreducible k-points. The sums over the Fermi surface are at 300 K, without spin–orbit coupling. The plasma frequency is Drude's, unscreened. All electrons are taken to have one mean free path λ, which isn't calculated. Correlations that make electrons heavier are left out."], "values": {"plasma_frequency_eV": 5.49, "rms_fermi_velocity_1e5_m_per_s": 6.89, "resistivity_times_mean_free_path_1e-16_ohm_m2": 11.8, "lowest_plasma_frequency_eV": 4.6, "highest_plasma_frequency_eV": 6.04, "resistivity_times_mean_free_path_along_best_axis_1e-16_ohm_m2": 9.81, "resistivity_times_mean_free_path_along_worst_axis_1e-16_ohm_m2": 16.5}, "structure": {"cell": {"a": 8.966, "b": 3.827, "c": 5.644, "beta": 108.76}, "sites": [["Pd", "4i", 0.3329, 0, 0.1642], ["Pd", "4i", 0.3422, 0, 0.6761], ["Cu", "2a", 0, 0, 0], ["Sb", "2c", 0, 0, 0.5]], "relaxed_in": "r²SCAN", "starting_structure": "a calculated one from the Alexandria database"}, "ground_state": {"method": "r²SCAN", "program": "dft", "energy_above_hull_meV_per_atom": 59, "magnetic_order": "none"}, "notes_on_the_results": {"notes": ["The plasma frequency is 6.04 eV at 2° from a, 5.71 along b and 4.60 at 2° from the normal to the ab plane, with a root mean square of 5.49. On their own k-mesh, these sums have 0.37 states per eV and atom at the Fermi level.", "The resistivity times λ is 9.81 × 10⁻¹⁶ Ω m² along a, 11.0 along b and 16.5 normal to the ab plane, with a harmonic mean of 11.8.", "The remaining notes are on the crystal's structure and ground state.", "Another structure of this formula, one from Alexandria in space group C2/m too but with its atoms arranged differently, lies 27 meV per atom below the crystal."]}, "run_times": {"this_property": ["r²SCAN single point with band energies (6 atoms, 480 k-points, bands at 239 k-points): 40 s on 4 vCPUs (Intel Xeon).", "r²SCAN single point with band energies, 5 runs (6 atoms, 480 k-points): from 8 s (bands at 320 k-points) to 19 s (bands at 757 k-points) on 16 vCPUs, summing to 62 s.", "BoltzTraP2, band interpolation and Boltzmann transport, 3 runs (6 atoms, 4 bands): from 9 s (239 irreducible k-points) to 13 s (1,513 irreducible k-points) on 4 vCPUs (Intel Xeon), summing to 34 s.", "Together these used 21 vCPU-minutes."]}}